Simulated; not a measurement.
{"formula": "CoPtTaO6", "space_group": "P4_2nm", "property": "refractive index and optical absorption", "method": {"name": "r²SCAN+U by independent particles, moved to HSE06's gap, without excitons, local fields, phonons or spin–orbit coupling", "program": "dft"}, "notes": ["If p, d or f levels of Pt form a band edge, spin–orbit coupling mixes them, which can brighten a weak or forbidden transition, though not one that parity forbids, and can shrink the spread between polarisations.", "The onsets share the error of HSE06's gap. In our tests on eight compounds of Cr, Fe, Co or Ni without moments, HSE06's gap was always wider than the measured one, by 0.5 to 2.3 eV, about as much as it lay above plain r²SCAN's.", "The remaining notes are on the crystal's structure and ground state.", "In a compound of low-spin Fe, Co or Ni without moments, the gap in r²SCAN+U can be too wide as well as too narrow."], "caution": "Some of these results are doubtful; see the notes after them.", "structure": {"cell": {"a": 4.571, "c": 9.012}, "sites": [["Co", "2a", 0, 0, 0], ["Pt", "2a", 0, 0, 0.3357], ["Ta", "2a", 0, 0, 0.665], ["O", "4c", 0.1903, 0.1903, 0.1615], ["O", "4c", 0.1915, 0.1915, 0.8353], ["O", "4c", 0.2068, 0.2068, 0.5069]], "relaxed_in": "r²SCAN+U (U = 2.3 eV on Co)", "starting_structure": "a calculated one from the Alexandria database"}, "values": {"refractive_index_at_long_wavelengths": 2.5, "electronic_permittivity": 6.26, "refractive_index_at_589_nm": 2.63, "refractive_index_at_589_nm_by_polarisation": {"across c": 2.57, "along c": 2.73}, "birefringence_at_long_wavelengths": 0.143, "birefringence_at_589_nm": 0.152, "abbe_number": 15, "onset_of_direct_absorption_at_1_per_μm_eV": 3.08, "onset_above_band_gap_eV": 0.42, "onset_of_direct_absorption_at_10_per_μm_eV": 3.74, "direct_absorption_at_589_nm_per_μm": 0, "efficiency_of_an_ideal_solar_cell_0.5_μm_thick_by_direct_absorption_percent": 3.5}, "ground_state": {"method": "r²SCAN+U", "program": "dft", "energy_above_hull_meV_per_atom": 46, "magnetic_order": "none"}, "notes_on_the_results": {"notes": ["The shift to HSE06's gap, of 1.30 eV, is probably set by d or f levels. It would then be false for the other transitions, and this spectrum far from the real one.", "Every transition is moved up by 1.30 eV, which makes the least direct gap 2.85 eV, as in HSE06. The band gap in HSE06 is 2.65 eV, and without phonons nothing is absorbed between the two.", "The transition across r²SCAN+U's least direct gap, at Γ, is forbidden or nearly so: its Kane energy 2|p|²/m is under 0.01 eV. The first transition at that point whose mean Kane energy is 1 eV or more lies 1.25 eV higher.", "Some polarisation reaches 1 per μm at 3.06 eV, and at 3.16 eV all of them do, a spread of 0.10 eV. By axis, it is first reached at 3.06 eV across c and 3.16 eV along c.", "Up to 10 eV, the mean ε₂, smoothed by 0.1 eV, has peaks of 8.0 at 5.3 eV and 9.6 at 6.8 eV.", "Sunlight (AM1.5G) offers 4.5 mA/cm² above the band gap of 2.65 eV, of which a film 500 nm thick on a mirror, with no reflection at its front, absorbs 1.6 by direct transitions. With only the radiative loss of a perfect absorber with that gap, a film's efficiency would be 3.5%.", "If this gap lies between the filled and the empty d levels of Co, HSE06 may overstate it, since in pyrite it sets such levels over 1 eV farther apart than GW does (Zhang and Jiang, 2021, Front. Chem. 9, 747972). The onsets would then be too high, and the index too low."], "on_the_method": {"known_error": "In our test on pyrite, in which so large a shift was set by d levels, this method put the edge of absorption over 1 eV too high."}}, "run_times": {"this_property": ["HSE06 single point with band energies (18 atoms, 72 k-points, bands at 6 k-points): 35 s on 16 vCPUs (AMD EPYC).", "r²SCAN+U single point with independent-particle optics (18 atoms, 192 k-points, 48-point k-mesh for the optics, 160 bands, k·p interpolation between the k-points): 2.2 min on 4 vCPUs (Intel Xeon).", "r²SCAN+U single point with independent-particle optics (18 atoms, 192 k-points, 1 k-point for the optics, 55 empty bands): 84 s on 4 vCPUs (Intel Xeon).", "Together these used 24 vCPU-minutes."]}}